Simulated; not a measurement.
{"formula": "La4Bi2O9", "space_group": "P1", "property": "elastic stiffness", "method": {"name": "r²SCAN, from the stresses under strains of about 1% with the atoms relaxed, at 0 K", "program": "dft", "known_error": "In our tests of r²SCAN on semiconductors and insulators without moments, the bulk modulus was typically 6% from the measured one (167 crystals), and the shear modulus 4%, mostly too high (57)."}, "notes": ["The constants are the independent ones, in Voigt's notation, with x along a and y in the plane of a and b.", "The first three moduli are a polycrystal's, as Hill's means of Reuss's and Voigt's bounds, and they give the sound speeds and the Debye temperature. The hydrostatic bulk modulus is a single crystal's, in the limit of zero pressure. The minimum conductivity is Cahill's estimate of what vibrations alone would carry in the same solid fully disordered, at high temperature, and isn't the crystal's.", "An elastically stable crystal can still have unstable vibrations.", "The values leave out spin–orbit coupling.", "The remaining notes are on the crystal's structure and ground state.", "With spin–orbit coupling a gap in r²SCAN is usually too narrow, so it needn't be nearer the real one than the gap without."], "caution": "The crystal's structure or ground state is in some doubt; see the notes after the results.", "structure": {"cell": {"a": 5.815, "b": 5.842, "c": 9.325, "alpha": 108.78, "beta": 93.94, "gamma": 92.45}, "sites": [["La", "1a", 0, 0, 0], ["La", "1a", 0.0092, 0.3597, 0.723], ["La", "1a", 0.0465, 0.6783, 0.3611], ["La", "1a", 0.5638, 0.4941, 0.0176], ["Bi", "1a", 0.4609, 0.8434, 0.7441], ["Bi", "1a", 0.6219, 0.0811, 0.3179], ["O", "1a", 0.1668, 0.598, 0.5796], ["O", "1a", 0.2702, 0.1703, 0.8591], ["O", "1a", 0.2928, 0.7077, 0.9003], ["O", "1a", 0.3832, 0.7468, 0.2599], ["O", "1a", 0.7608, 0.6578, 0.844], ["O", "1a", 0.7666, 0.1747, 0.8648], ["O", "1a", 0.8241, 0.8332, 0.1748], ["O", "1a", 0.837, 0.3302, 0.2028], ["O", "1a", 0.8519, 0.0498, 0.4926]], "relaxed_in": "r²SCAN", "starting_structure": "a calculated one from the Materials Project"}, "values": {"bulk_modulus_GPa": 57.3, "shear_modulus_GPa": 24.0, "young_modulus_GPa": 63.2, "poisson_ratio": 0.32, "elastically_stable": true, "elastic_constants_GPa": {"C11": 97.4, "C12": 28.1, "C13": 36.5, "C22": 115, "C23": 44.4, "C33": 107, "C44": 26.2, "C55": 13.5, "C66": 23.4, "C14": 1.7, "C15": 2.3, "C16": 6.6, "C24": 4.6, "C25": 8.3, "C26": 5.7, "C34": -0.2, "C35": 10.6, "C36": 6.2, "C45": 2.2, "C46": -2.9, "C56": 4.1}, "density_g_per_cm3": 6.22, "hydrostatic_bulk_modulus_GPa": 54.9, "bulk_modulus_bounds_GPa": [54.9, 59.7], "shear_modulus_bounds_GPa": [21.4, 26.6], "universal_anisotropy_index": 1.3, "bulk_over_shear_modulus": 2.39, "young_moduli_along_x_y_z_GPa": [81.8, 92.4, 77.8], "linear_compressibilities_along_x_y_z_per_TPa": [6.99, 5.61, 5.62], "longitudinal_sound_speed_km_per_s": 3.79, "transverse_sound_speed_km_per_s": 1.96, "mean_sound_speed_km_per_s": 2.2, "debye_temperature_K": 242, "minimum_lattice_thermal_conductivity_W_per_m_K": 0.58}, "ground_state": {"method": "r²SCAN", "program": "dft", "energy_above_hull_meV_per_atom": 96, "magnetic_order": "none"}, "notes_on_the_results": {"notes": ["The remaining notes are on the crystal's structure and ground state.", "The crystal's relaxation moved far from the starting structure.", "Without spin–orbit coupling, a wide gap in r²SCAN of an oxide of Bi is typically within about 10% of the measured edge of absorption."]}, "run_times": {"this_property": ["r²SCAN relaxation in a fixed cell for the elastic constants, 13 runs (15 atoms, 72 k-points): from 28 s (4 steps) to 64 s (7 steps) on 16 vCPUs, summing to 8.6 min."]}}